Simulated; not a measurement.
{"formula": "Ba3Al10GeO20", "space_group": "C2/m", "property": "shifts of the vibrations at Γ with pressure", "method": {"name": "harmonic modes at Γ, from force constants by perturbation theory in r²SCAN, in cells with 2% less and more volume, with the shape and atoms relaxed", "program": "The DFT code, with our own scripts for the modes and their slopes", "known_error": "In our tests on 14 insulators without moments, half of 62 measured slopes, all under 10 cm⁻¹ per GPa, were met within 0.4, and nine in ten within 1.1."}, "notes": ["A Grüneisen parameter is −d ln ν/d ln V, and a slope is that times the frequency over the bulk modulus, both at zero pressure and 0 K.", "In our tests, two codes' Grüneisen parameters differed by up to 0.15 for lines above 170 cm⁻¹, and mostly by up to 0.4 for those from 90 to 150, and none under 90 was compared. For a line near 90 cm⁻¹ that pressure softens fast, they were −5.9 and −4.4.", "Polar modes are taken at their transverse frequencies.", "The cell's angles change too, so the axes' changes needn't add up to the volume's.", "The remaining notes are on the crystal's structure and ground state.", "The gap in r²SCAN is typically 20 to 30% too narrow, by our tests."], "structure": {"cell": {"a": 15.6, "b": 11.344, "c": 4.956, "beta": 107.66}, "sites": [["Ba", "2a", 0, 0, 0], ["Ba", "4i", 0.2785, 0, 0.2527], ["Al", "4h", 0, 0.366, 0.5], ["Al", "8j", 0.1359, 0.2888, 0.1656], ["Al", "8j", 0.1466, 0.14, 0.6609], ["Ge", "2b", 0, 0.5, 0], ["O", "4i", 0.1056, 0, 0.5364], ["O", "4i", 0.4376, 0, 0.6157], ["O", "8j", 0.0693, 0.3809, 0.8922], ["O", "8j", 0.0855, 0.2569, 0.4387], ["O", "8j", 0.138, 0.1526, 0.0039], ["O", "8j", 0.2392, 0.3572, 0.3091]], "relaxed_in": "r²SCAN", "starting_structure": "a guess, made by putting other elements into another crystal's structure, and relaxing or resizing it with learned potentials"}, "values": {"highest_mode_slope_cm-1_per_GPa": 5.4, "highest_mode_gruneisen_parameter": 0.77, "least_gruneisen_parameter_of_modes_from_50_cm-1": -0.2, "modes": [{"frequency_cm-1": 70, "symmetry": "Au", "allowed_in": "infrared", "gruneisen_parameter": -0.2, "slope_cm-1_per_GPa": -0.1, "kinetic_energy_and_motion": "Ba 86%"}, {"frequency_cm-1": 78, "symmetry": "Ag", "allowed_in": "Raman", "gruneisen_parameter": 3.0, "slope_cm-1_per_GPa": 1.7, "kinetic_energy_and_motion": "Ba 97%"}, {"frequency_cm-1": 82, "symmetry": "Bg", "allowed_in": "Raman", "gruneisen_parameter": 1.0, "slope_cm-1_per_GPa": 0.6, "kinetic_energy_and_motion": "Ba 88%"}, {"frequency_cm-1": 84, "symmetry": "Bu", "allowed_in": "infrared", "gruneisen_parameter": 3.0, "slope_cm-1_per_GPa": 1.9, "kinetic_energy_and_motion": "Ba 97%"}, {"frequency_cm-1": 91, "symmetry": "Bu", "allowed_in": "infrared", "gruneisen_parameter": 3.5, "slope_cm-1_per_GPa": 2.3, "kinetic_energy_and_motion": "Ba 60%, O 23%"}, {"frequency_cm-1": 104, "symmetry": "Au", "allowed_in": "infrared", "gruneisen_parameter": 2.0, "slope_cm-1_per_GPa": 1.5, "kinetic_energy_and_motion": "Ba 58%, O 25%"}, {"frequency_cm-1": 109, "symmetry": "Bu", "allowed_in": "infrared", "gruneisen_parameter": 0.5, "slope_cm-1_per_GPa": 0.4, "kinetic_energy_and_motion": "Ba 63%, O 19%"}, {"frequency_cm-1": 120, "symmetry": "Ag", "allowed_in": "Raman", "gruneisen_parameter": 1.8, "slope_cm-1_per_GPa": 1.6, "kinetic_energy_and_motion": "Ba 94%"}, {"frequency_cm-1": 138, "symmetry": "Bu", "allowed_in": "infrared", "gruneisen_parameter": 1.3, "slope_cm-1_per_GPa": 1.3, "kinetic_energy_and_motion": "Ba 39%, O 35%, Al 18%"}, {"frequency_cm-1": 152, "symmetry": "Au", "allowed_in": "infrared", "gruneisen_parameter": 1.1, "slope_cm-1_per_GPa": 1.2, "kinetic_energy_and_motion": "O 62%, Al 21%"}, {"frequency_cm-1": 156, "symmetry": "Bu", "allowed_in": "infrared", "gruneisen_parameter": 1.8, "slope_cm-1_per_GPa": 2.1, "kinetic_energy_and_motion": "O 39%, Ba 38%, Ge 15%"}, {"frequency_cm-1": 157, "symmetry": "Ag", "allowed_in": "Raman", "gruneisen_parameter": 1.1, "slope_cm-1_per_GPa": 1.3, "kinetic_energy_and_motion": "O 65%, Al 34%"}, {"frequency_cm-1": 166, "symmetry": "Au", "allowed_in": "infrared", "gruneisen_parameter": 0.9, "slope_cm-1_per_GPa": 1.1, "kinetic_energy_and_motion": "O 51%, Al 41%"}, {"frequency_cm-1": 170, "symmetry": "Bg", "allowed_in": "Raman", "gruneisen_parameter": 0.44, "slope_cm-1_per_GPa": 0.6, "kinetic_energy_and_motion": "O 65%, Al 32%"}, {"frequency_cm-1": 177, "symmetry": "Bg", "allowed_in": "Raman", "gruneisen_parameter": 0.94, "slope_cm-1_per_GPa": 1.2, "kinetic_energy_and_motion": "O 78%, Al 18%"}, {"frequency_cm-1": 186, "symmetry": "Ag", "allowed_in": "Raman", "gruneisen_parameter": 1.04, "slope_cm-1_per_GPa": 1.4, "kinetic_energy_and_motion": "O 84%"}, {"frequency_cm-1": 194, "symmetry": "Bu", "allowed_in": "infrared", "gruneisen_parameter": 1.6, "slope_cm-1_per_GPa": 2.3, "kinetic_energy_and_motion": "O 52%, Al 23%, Ba 17%"}, {"frequency_cm-1": 199, "symmetry": "Bg", "allowed_in": "Raman", "gruneisen_parameter": 1.26, "slope_cm-1_per_GPa": 1.8, "kinetic_energy_and_motion": "O 70%, Al 28%"}, {"frequency_cm-1": 213, "symmetry": "Au", "allowed_in": "infrared", "gruneisen_parameter": 0.25, "slope_cm-1_per_GPa": 0.4, "kinetic_energy_and_motion": "O 68%, Al 26%"}, {"frequency_cm-1": 219, "symmetry": "Bg", "allowed_in": "Raman", "gruneisen_parameter": 0.26, "slope_cm-1_per_GPa": 0.4, "kinetic_energy_and_motion": "O 56%, Al 44%"}, {"frequency_cm-1": 221, "symmetry": "Bu", "allowed_in": "infrared", "gruneisen_parameter": 0.18, "slope_cm-1_per_GPa": 0.3, "kinetic_energy_and_motion": "O 47%, Ge 39%"}, {"frequency_cm-1": 226, "symmetry": "Ag", "allowed_in": "Raman", "gruneisen_parameter": 0.69, "slope_cm-1_per_GPa": 1.1, "kinetic_energy_and_motion": "O 52%, Al 46%"}, {"frequency_cm-1": 227, "symmetry": "Bg", "allowed_in": "Raman", "gruneisen_parameter": 0.58, "slope_cm-1_per_GPa": 1.0, "kinetic_energy_and_motion": "O 61%, Al 39%"}, {"frequency_cm-1": 240, "symmetry": "Bu", "allowed_in": "infrared", "gruneisen_parameter": 0.4, "slope_cm-1_per_GPa": 0.7, "kinetic_energy_and_motion": "O 82%"}, {"frequency_cm-1": 247, "symmetry": "Ag", "allowed_in": "Raman", "gruneisen_parameter": 0.85, "slope_cm-1_per_GPa": 1.5, "kinetic_energy_and_motion": "O 71%, Al 28%"}, {"frequency_cm-1": 265, "symmetry": "Au", "allowed_in": "infrared", "gruneisen_parameter": 0.33, "slope_cm-1_per_GPa": 0.6, "kinetic_energy_and_motion": "O 77%, Al 18%"}, {"frequency_cm-1": 276, "symmetry": "Ag", "allowed_in": "Raman", "gruneisen_parameter": 0.94, "slope_cm-1_per_GPa": 1.9, "kinetic_energy_and_motion": "O 67%, Al 31%"}, {"frequency_cm-1": 277, "symmetry": "Bg", "allowed_in": "Raman", "gruneisen_parameter": 0.39, "slope_cm-1_per_GPa": 0.8, "kinetic_energy_and_motion": "O 50%, Al 50%"}, {"frequency_cm-1": 279, "symmetry": "Bu", "allowed_in": "infrared", "gruneisen_parameter": 0.83, "slope_cm-1_per_GPa": 1.7, "kinetic_energy_and_motion": "O 77%"}, {"frequency_cm-1": 280, "symmetry": "Bg", "allowed_in": "Raman", "gruneisen_parameter": -0.13, "slope_cm-1_per_GPa": -0.3, "kinetic_energy_and_motion": "O 54%, Al 46%"}, {"frequency_cm-1": 282, "symmetry": "Au", "allowed_in": "infrared", "gruneisen_parameter": 0.63, "slope_cm-1_per_GPa": 1.3, "kinetic_energy_and_motion": "O 45%, Ge 33%, Al 22%"}, {"frequency_cm-1": 299, "symmetry": "Bu", "allowed_in": "infrared", "gruneisen_parameter": 0.39, "slope_cm-1_per_GPa": 0.9, "kinetic_energy_and_motion": "O 71%"}, {"frequency_cm-1": 302, "symmetry": "Ag", "allowed_in": "Raman", "gruneisen_parameter": 0.51, "slope_cm-1_per_GPa": 1.1, "kinetic_energy_and_motion": "O 78%, Al 22%"}, {"frequency_cm-1": 310, "symmetry": "Au", "allowed_in": "infrared", "gruneisen_parameter": 0.72, "slope_cm-1_per_GPa": 1.6, "kinetic_energy_and_motion": "Al 49%, O 49%"}, {"frequency_cm-1": 316, "symmetry": "Bu", "allowed_in": "infrared", "gruneisen_parameter": 0.93, "slope_cm-1_per_GPa": 2.1, "kinetic_energy_and_motion": "O 48%, Al 43%"}, {"frequency_cm-1": 322, "symmetry": "Bg", "allowed_in": "Raman", "gruneisen_parameter": 0.47, "slope_cm-1_per_GPa": 1.1, "kinetic_energy_and_motion": "O 68%, Al 32%"}, {"frequency_cm-1": 340, "symmetry": "Bu", "allowed_in": "infrared", "gruneisen_parameter": 0.29, "slope_cm-1_per_GPa": 0.7, "kinetic_energy_and_motion": "O 67%, Al 32%"}, {"frequency_cm-1": 343, "symmetry": "Au", "allowed_in": "infrared", "gruneisen_parameter": 0.69, "slope_cm-1_per_GPa": 1.7, "kinetic_energy_and_motion": "O 52%, Al 44%"}, {"frequency_cm-1": 352, "symmetry": "Ag", "allowed_in": "Raman", "gruneisen_parameter": 0.65, "slope_cm-1_per_GPa": 1.7, "kinetic_energy_and_motion": "O 57%, Al 43%"}, {"frequency_cm-1": 354, "symmetry": "Bg", "allowed_in": "Raman", "gruneisen_parameter": 1.44, "slope_cm-1_per_GPa": 3.8, "kinetic_energy_and_motion": "O 54%, Al 46%; stretches Al–O"}, {"frequency_cm-1": 357, "symmetry": "Au", "allowed_in": "infrared", "gruneisen_parameter": 0.36, "slope_cm-1_per_GPa": 0.9, "kinetic_energy_and_motion": "O 61%, Al 33%"}, {"frequency_cm-1": 359, "symmetry": "Bu", "allowed_in": "infrared", "gruneisen_parameter": 0.84, "slope_cm-1_per_GPa": 2.2, "kinetic_energy_and_motion": "O 89%"}, {"frequency_cm-1": 365, "symmetry": "Ag", "allowed_in": "Raman", "gruneisen_parameter": 0.37, "slope_cm-1_per_GPa": 1.0, "kinetic_energy_and_motion": "O 77%, Al 23%"}, {"frequency_cm-1": 367, "symmetry": "Bu", "allowed_in": "infrared", "gruneisen_parameter": 0.62, "slope_cm-1_per_GPa": 1.7, "kinetic_energy_and_motion": "O 80%, Al 19%"}, {"frequency_cm-1": 376, "symmetry": "Au", "allowed_in": "infrared", "gruneisen_parameter": 0.39, "slope_cm-1_per_GPa": 1.1, "kinetic_energy_and_motion": "O 70%, Al 27%"}, {"frequency_cm-1": 385, "symmetry": "Ag", "allowed_in": "Raman", "gruneisen_parameter": 0.95, "slope_cm-1_per_GPa": 2.7, "kinetic_energy_and_motion": "Al 55%, O 45%"}, {"frequency_cm-1": 386, "symmetry": "Bu", "allowed_in": "infrared", "gruneisen_parameter": 0.49, "slope_cm-1_per_GPa": 1.4, "kinetic_energy_and_motion": "O 47%, Al 33%, Ge 20%"}, {"frequency_cm-1": 401, "symmetry": "Bg", "allowed_in": "Raman", "gruneisen_parameter": 0.85, "slope_cm-1_per_GPa": 2.5, "kinetic_energy_and_motion": "Al 70%, O 30%"}, {"frequency_cm-1": 416, "symmetry": "Ag", "allowed_in": "Raman", "gruneisen_parameter": 0.68, "slope_cm-1_per_GPa": 2.1, "kinetic_energy_and_motion": "O 88%"}, {"frequency_cm-1": 429, "symmetry": "Bg", "allowed_in": "Raman", "gruneisen_parameter": 0.46, "slope_cm-1_per_GPa": 1.5, "kinetic_energy_and_motion": "O 87%"}, {"frequency_cm-1": 433, "symmetry": "Au", "allowed_in": "infrared", "gruneisen_parameter": 0.37, "slope_cm-1_per_GPa": 1.2, "kinetic_energy_and_motion": "O 63%, Al 35%"}, {"frequency_cm-1": 442, "symmetry": "Ag", "allowed_in": "Raman", "gruneisen_parameter": 0.57, "slope_cm-1_per_GPa": 1.9, "kinetic_energy_and_motion": "O 78%, Al 22%"}, {"frequency_cm-1": 449, "symmetry": "Bg", "allowed_in": "Raman", "gruneisen_parameter": 0.99, "slope_cm-1_per_GPa": 3.3, "kinetic_energy_and_motion": "O 74%, Al 26%"}, {"frequency_cm-1": 453, "symmetry": "Bu", "allowed_in": "infrared", "gruneisen_parameter": 0.6, "slope_cm-1_per_GPa": 2.0, "kinetic_energy_and_motion": "Al 60%, O 29%"}, {"frequency_cm-1": 467, "symmetry": "Au", "allowed_in": "infrared", "gruneisen_parameter": 0.78, "slope_cm-1_per_GPa": 2.7, "kinetic_energy_and_motion": "O 53%, Al 43%"}, {"frequency_cm-1": 477, "symmetry": "Bu", "allowed_in": "infrared", "gruneisen_parameter": 1.21, "slope_cm-1_per_GPa": 4.2, "kinetic_energy_and_motion": "Al 57%, O 41%; stretches Al–O"}, {"frequency_cm-1": 477, "symmetry": "Bg", "allowed_in": "Raman", "gruneisen_parameter": 1.13, "slope_cm-1_per_GPa": 4.0, "kinetic_energy_and_motion": "O 56%, Al 44%; stretches Al–O"}, {"frequency_cm-1": 477, "symmetry": "Ag", "allowed_in": "Raman", "gruneisen_parameter": 0.81, "slope_cm-1_per_GPa": 2.9, "kinetic_energy_and_motion": "O 80%, Al 20%"}, {"frequency_cm-1": 495, "symmetry": "Au", "allowed_in": "infrared", "gruneisen_parameter": 1.54, "slope_cm-1_per_GPa": 5.6, "kinetic_energy_and_motion": "O 67%, Al 28%; stretches Al–O"}, {"frequency_cm-1": 517, "symmetry": "Bu", "allowed_in": "infrared", "gruneisen_parameter": 1.12, "slope_cm-1_per_GPa": 4.3, "kinetic_energy_and_motion": "Al 54%, O 42%; stretches Al–O"}, {"frequency_cm-1": 517, "symmetry": "Ag", "allowed_in": "Raman", "gruneisen_parameter": 0.92, "slope_cm-1_per_GPa": 3.5, "kinetic_energy_and_motion": "O 60%, Al 40%"}, {"frequency_cm-1": 526, "symmetry": "Ag", "allowed_in": "Raman", "gruneisen_parameter": 0.95, "slope_cm-1_per_GPa": 3.7, "kinetic_energy_and_motion": "O 71%, Al 29%"}, {"frequency_cm-1": 530, "symmetry": "Bg", "allowed_in": "Raman", "gruneisen_parameter": 1.22, "slope_cm-1_per_GPa": 4.8, "kinetic_energy_and_motion": "Al 64%, O 36%; stretches Al–O"}, {"frequency_cm-1": 538, "symmetry": "Bu", "allowed_in": "infrared", "gruneisen_parameter": 1.02, "slope_cm-1_per_GPa": 4.0, "kinetic_energy_and_motion": "O 75%, Al 25%"}, {"frequency_cm-1": 542, "symmetry": "Au", "allowed_in": "infrared", "gruneisen_parameter": 0.75, "slope_cm-1_per_GPa": 3.0, "kinetic_energy_and_motion": "Al 60%, O 39%"}, {"frequency_cm-1": 549, "symmetry": "Bg", "allowed_in": "Raman", "gruneisen_parameter": 0.83, "slope_cm-1_per_GPa": 3.4, "kinetic_energy_and_motion": "O 68%, Al 32%"}, {"frequency_cm-1": 558, "symmetry": "Au", "allowed_in": "infrared", "gruneisen_parameter": 0.98, "slope_cm-1_per_GPa": 4.0, "kinetic_energy_and_motion": "O 68%, Al 26%"}, {"frequency_cm-1": 572, "symmetry": "Bu", "allowed_in": "infrared", "gruneisen_parameter": 0.84, "slope_cm-1_per_GPa": 3.5, "kinetic_energy_and_motion": "O 49%, Al 40%"}, {"frequency_cm-1": 575, "symmetry": "Ag", "allowed_in": "Raman", "gruneisen_parameter": 1.2, "slope_cm-1_per_GPa": 5.1, "kinetic_energy_and_motion": "O 73%, Al 27%; stretches Al–O"}, {"frequency_cm-1": 583, "symmetry": "Bu", "allowed_in": "infrared", "gruneisen_parameter": 1.12, "slope_cm-1_per_GPa": 4.8, "kinetic_energy_and_motion": "Al 50%, O 49%; stretches Al–O"}, {"frequency_cm-1": 593, "symmetry": "Au", "allowed_in": "infrared", "gruneisen_parameter": 0.85, "slope_cm-1_per_GPa": 3.7, "kinetic_energy_and_motion": "O 55%, Al 45%; stretches Al–O"}, {"frequency_cm-1": 626, "symmetry": "Bu", "allowed_in": "infrared", "gruneisen_parameter": 1.04, "slope_cm-1_per_GPa": 4.8, "kinetic_energy_and_motion": "O 53%, Al 42%"}, {"frequency_cm-1": 631, "symmetry": "Ag", "allowed_in": "Raman", "gruneisen_parameter": 1.08, "slope_cm-1_per_GPa": 5.0, "kinetic_energy_and_motion": "O 51%, Al 49%; stretches Al–O"}, {"frequency_cm-1": 639, "symmetry": "Bu", "allowed_in": "infrared", "gruneisen_parameter": 1.57, "slope_cm-1_per_GPa": 7.4, "kinetic_energy_and_motion": "O 57%, Al 41%; stretches Al–O"}, {"frequency_cm-1": 643, "symmetry": "Bg", "allowed_in": "Raman", "gruneisen_parameter": 0.66, "slope_cm-1_per_GPa": 3.1, "kinetic_energy_and_motion": "Al 68%, O 32%; stretches Al–O"}, {"frequency_cm-1": 650, "symmetry": "Ag", "allowed_in": "Raman", "gruneisen_parameter": 1.0, "slope_cm-1_per_GPa": 4.8, "kinetic_energy_and_motion": "O 89%"}, {"frequency_cm-1": 672, "symmetry": "Ag", "allowed_in": "Raman", "gruneisen_parameter": 0.8, "slope_cm-1_per_GPa": 4.0, "kinetic_energy_and_motion": "Al 51%, O 49%; stretches Al–O"}, {"frequency_cm-1": 673, "symmetry": "Bg", "allowed_in": "Raman", "gruneisen_parameter": 1.45, "slope_cm-1_per_GPa": 7.2, "kinetic_energy_and_motion": "O 61%, Al 39%; stretches Al–O"}, {"frequency_cm-1": 679, "symmetry": "Bu", "allowed_in": "infrared", "gruneisen_parameter": 1.06, "slope_cm-1_per_GPa": 5.3, "kinetic_energy_and_motion": "O 67%, Al 31%; stretches Al–O"}, {"frequency_cm-1": 700, "symmetry": "Bg", "allowed_in": "Raman", "gruneisen_parameter": 1.36, "slope_cm-1_per_GPa": 7.0, "kinetic_energy_and_motion": "O 77%, Al 23%; stretches Al–O"}, {"frequency_cm-1": 706, "symmetry": "Au", "allowed_in": "infrared", "gruneisen_parameter": 1.27, "slope_cm-1_per_GPa": 6.6, "kinetic_energy_and_motion": "O 77%, Al 23%; stretches Al–O"}, {"frequency_cm-1": 716, "symmetry": "Au", "allowed_in": "infrared", "gruneisen_parameter": 1.41, "slope_cm-1_per_GPa": 7.4, "kinetic_energy_and_motion": "O 71%, Al 27%; stretches Al–O"}, {"frequency_cm-1": 725, "symmetry": "Ag", "allowed_in": "Raman", "gruneisen_parameter": 1.41, "slope_cm-1_per_GPa": 7.5, "kinetic_energy_and_motion": "O 67%, Al 33%; stretches Al–O"}, {"frequency_cm-1": 731, "symmetry": "Ag", "allowed_in": "Raman", "gruneisen_parameter": 1.16, "slope_cm-1_per_GPa": 6.3, "kinetic_energy_and_motion": "O 61%, Al 39%; stretches Al–O"}, {"frequency_cm-1": 735, "symmetry": "Bu", "allowed_in": "infrared", "gruneisen_parameter": 1.23, "slope_cm-1_per_GPa": 6.7, "kinetic_energy_and_motion": "O 66%, Al 33%; stretches Al–O"}, {"frequency_cm-1": 764, "symmetry": "Au", "allowed_in": "infrared", "gruneisen_parameter": 0.96, "slope_cm-1_per_GPa": 5.4, "kinetic_energy_and_motion": "O 80%, Al 20%; stretches Al–O"}, {"frequency_cm-1": 766, "symmetry": "Bg", "allowed_in": "Raman", "gruneisen_parameter": 1.0, "slope_cm-1_per_GPa": 5.6, "kinetic_energy_and_motion": "O 80%, Al 20%; stretches Al–O"}, {"frequency_cm-1": 805, "symmetry": "Bu", "allowed_in": "infrared", "gruneisen_parameter": 0.91, "slope_cm-1_per_GPa": 5.4, "kinetic_energy_and_motion": "O 85%; stretches Al–O"}, {"frequency_cm-1": 826, "symmetry": "Bg", "allowed_in": "Raman", "gruneisen_parameter": 0.76, "slope_cm-1_per_GPa": 4.6, "kinetic_energy_and_motion": "O 81%, Al 19%; stretches Al–O"}, {"frequency_cm-1": 830, "symmetry": "Au", "allowed_in": "infrared", "gruneisen_parameter": 1.04, "slope_cm-1_per_GPa": 6.4, "kinetic_energy_and_motion": "O 72%, Al 27%; stretches Al–O"}, {"frequency_cm-1": 830, "symmetry": "Ag", "allowed_in": "Raman", "gruneisen_parameter": 0.79, "slope_cm-1_per_GPa": 4.9, "kinetic_energy_and_motion": "O 83%, Al 17%; stretches Al–O"}, {"frequency_cm-1": 841, "symmetry": "Au", "allowed_in": "infrared", "gruneisen_parameter": 0.9, "slope_cm-1_per_GPa": 5.6, "kinetic_energy_and_motion": "O 79%, Al 21%; stretches Al–O"}, {"frequency_cm-1": 852, "symmetry": "Ag", "allowed_in": "Raman", "gruneisen_parameter": 0.84, "slope_cm-1_per_GPa": 5.3, "kinetic_energy_and_motion": "O 72%, Al 28%; stretches Al–O"}, {"frequency_cm-1": 857, "symmetry": "Bg", "allowed_in": "Raman", "gruneisen_parameter": 1.08, "slope_cm-1_per_GPa": 6.8, "kinetic_energy_and_motion": "O 74%, Al 26%; stretches Al–O"}, {"frequency_cm-1": 859, "symmetry": "Bu", "allowed_in": "infrared", "gruneisen_parameter": 0.7, "slope_cm-1_per_GPa": 4.5, "kinetic_energy_and_motion": "O 74%, Al 26%; stretches Al–O"}, {"frequency_cm-1": 893, "symmetry": "Bg", "allowed_in": "Raman", "gruneisen_parameter": 0.85, "slope_cm-1_per_GPa": 5.6, "kinetic_energy_and_motion": "O 80%, Al 20%; stretches Al–O"}, {"frequency_cm-1": 915, "symmetry": "Ag", "allowed_in": "Raman", "gruneisen_parameter": 0.79, "slope_cm-1_per_GPa": 5.3, "kinetic_energy_and_motion": "O 79%, Al 21%; stretches Al–O"}, {"frequency_cm-1": 938, "symmetry": "Bu", "allowed_in": "infrared", "gruneisen_parameter": 0.78, "slope_cm-1_per_GPa": 5.4, "kinetic_energy_and_motion": "O 78%, Al 22%; stretches Al–O"}, {"frequency_cm-1": 945, "symmetry": "Au", "allowed_in": "infrared", "gruneisen_parameter": 0.77, "slope_cm-1_per_GPa": 5.4, "kinetic_energy_and_motion": "O 76%, Al 24%; stretches Al–O"}], "bulk_modulus_GPa": 136, "percent_change_of_axes_for_1_percent_of_volume": {"a": 0.4, "b": 0.3, "c": 0.31}}, "ground_state": {"method": "r²SCAN", "program": "dft", "energy_above_hull_meV_per_atom": 0, "magnetic_order": "none"}, "notes_on_the_results": {"notes": ["A separate calculation of its harmonic spectrum, by frozen waves, found no imaginary mode at its own wavevectors."]}, "run_times": {"this_property": ["r²SCAN relaxation in a fixed cell, 7 runs (34 atoms, 96 k-points): from 37 s (2 steps) to 93 s (5 steps) on 16 vCPUs (Intel Xeon), summing to 7.6 min.", "r²SCAN DFPT Γ-point phonons with their ground state, 3 runs (34 atoms, 24 k-points): 1.8 to 2.2 min each on 16 vCPUs (Intel Xeon), summing to 6.1 min.", "Together these used 3.6 vCPU-hours."]}}